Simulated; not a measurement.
{"formula": "Ta4InSnC2", "space_group": "P-6m2", "property": "Bader charges", "method": {"name": "r²SCAN, with Bader's analysis of the density", "program": "our DFT code", "known_error": "In our tests on over 100 crystals, our DFT code's and VASP's mean charges of an element differed by 0.01 e in the median, and by about 0.3 e at most, in perchlorates, where our DFT code's match a calculation with all the electrons."}, "notes": ["A Bader charge is not an oxidation state: in a salt it's usually smaller, and in an alloy it also counts how the atoms share the space.", "Our own script averages the atoms' charges, and gives any maximum of the density on a bond between two like atoms of a non-metal or metalloid to those atoms.", "Electrons between the atoms, as in an electride, count as an atom's unless the density has a maximum there.", "The values leave out spin–orbit coupling.", "The remaining notes are on the crystal's structure and ground state.", "r²SCAN puts grey tin, the reference for Sn, about 0.1 eV per atom too far below white tin, the metal (against the real difference in Mehl et al., arXiv:2010.07168). So a metal's formation energy can be about 0.1 eV too high for each Sn atom, as our fit to measured intermetallics also finds, with a wide scatter. That changes its energy above the hull only where elemental Sn is a competing phase."], "values": {"mean_charges_e": {"Ta": 1.31, "In": -0.52, "Sn": -0.66, "C": -2.03}, "mean_basin_volumes_Å3": {"Ta": 14.2, "In": 22.4, "Sn": 22.8, "C": 11.3}}, "structure": {"cell": {"a": 3.194, "c": 14.101}, "sites": [["Ta", "2g", 0, 0, 0.3357], ["Ta", "2h", "1/3", "2/3", 0.1693], ["In", "1a", 0, 0, 0], ["Sn", "1d", "1/3", "2/3", 0.5], ["C", "2i", "2/3", "1/3", 0.2521]], "relaxed_in": "r²SCAN", "starting_structure": "a calculated one from the Open Quantum Materials Database"}, "ground_state": {"method": "r²SCAN", "program": "our DFT code", "energy_above_hull_meV_per_atom": 110, "magnetic_order": "none"}, "run_times": {"this_property": ["Our DFT code, r²SCAN single point with Bader charges (8 atoms, 1,024 k-points): 43 s on 4 vCPUs (Intel Xeon)."]}}